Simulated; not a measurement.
{"formula": "CuFeBr4", "space_group": "I-4", "property": "refractive index and optical absorption", "method": {"name": "r²SCAN+U+rVV10 by independent particles, moved to HSE06's gap, without excitons, local fields, phonons or spin–orbit coupling", "program": "dft", "known_error": "We have no test on magnets, and in our tests on 54 other crystals with direct gaps over 1.2 eV, it missed the refractive index measured below the gap by 3% on average."}, "notes": ["In a magnet one shift for all transitions is crude, and those within an ion's own shell, which colour many such crystals, are missing.", "The onsets share the error of HSE06's gap. In our tests on 44 magnetic insulators of 3d metals, HSE06 missed the measured gap, mostly an edge of absorption, by 0.7 eV on average, and was usually too wide.", "The remaining notes are on the crystal's structure and ground state.", "r²SCAN binds monovalent Cu in halides too weakly against divalent Cu and the metal, by 0.3 to 0.5 eV for each Cu atom in our tests against measurement. So it makes the real CuCl, CuBr and CuI unstable, and halides with less Cu too stable.", "In our tests on five chlorides and bromides, the gap in r²SCAN with a U was up to 1.5 eV too narrow.", "r²SCAN+U+rVV10 can choose the wrong magnetic order, or give one to a crystal that really has none."], "values": {"refractive_index_at_long_wavelengths": 2.24, "electronic_permittivity": 5.03, "refractive_index_at_589_nm": 3.21, "refractive_index_at_589_nm_by_polarisation": {"across c": 3.0, "along c": 3.59}, "birefringence_at_long_wavelengths": 0.139, "birefringence_at_589_nm": 0.592, "abbe_number": null, "onset_of_direct_absorption_at_1_per_μm_eV": 2.12, "onset_above_band_gap_eV": 0.03, "onset_of_direct_absorption_at_10_per_μm_eV": 2.21, "direct_absorption_at_589_nm_per_μm": 0, "efficiency_of_an_ideal_solar_cell_0.5_μm_thick_by_direct_absorption_percent": 18.9}, "structure": {"cell": {"a": 5.586, "c": 10.676}, "sites": [["Cu", "2a", 0, 0, 0], ["Fe", "2c", 0, 0.5, 0.25], ["Br", "8g", 0.253, 0.2563, 0.1251]], "relaxed_in": "r²SCAN+U+rVV10 (U = 2.5 eV on Fe)", "starting_structure": "a calculated one from the Open Quantum Materials Database"}, "ground_state": {"method": "r²SCAN+U+rVV10", "program": "dft", "energy_above_hull_meV_per_atom": 70, "magnetic_order": "antiferromagnetic"}, "notes_on_the_results": {"notes": ["Every transition is moved up by 1.02 eV, which makes the least direct gap 2.12 eV, as in HSE06. The band gap in HSE06 is 2.09 eV, and without phonons nothing is absorbed between the two.", "The transition across r²SCAN+U+rVV10's least direct gap is weak: its Kane energy 2|p|²/m is 0.06 eV, as a mean over polarisations (0.00 across c and 0.17 along c). No transition at that point up to 3.0 eV higher has a mean Kane energy of 1 eV. But absorption is strong just above that gap, so the transition across the least direct gap doesn't describe the edge.", "The polarisations' onsets lie close together: their spread, from where one reaches 1 per μm to where all do, is 0.05 eV.", "Up to 9 eV, the mean ε₂, smoothed by 0.1 eV, has peaks of 9.3 at 2.5 eV, 2.3 at 4.3 eV and 2.3 at 7.0 eV.", "The mean index doesn't rise from 656 nm to 486, where it is 2.71 and 2.54, so it has no Abbe number.", "Sunlight (AM1.5G) offers 12.6 mA/cm² above the band gap of 2.09 eV, of which a film 500 nm thick on a mirror, with no reflection at its front, absorbs 11.4. With only the radiative loss of a perfect absorber with that gap, a film's efficiency would be 18.9%."]}, "run_times": {"this_property": ["HSE06 single point with band energies (12 atoms, 32 k-points, bands at 1 k-point, spin-polarised): 42 s on 16 vCPUs (AMD EPYC).", "r²SCAN+U+rVV10 single point with independent-particle optics (12 atoms, 128 k-points, 133 bands, k·p interpolation between the k-points, spin-polarised): 54 s on 16 vCPUs (AMD EPYC).", "r²SCAN+U+rVV10 single point with independent-particle optics (12 atoms, 128 k-points, 1 k-point for the optics, 29 empty bands, spin-polarised): 44 s on 16 vCPUs (Intel Xeon).", "Together these used 37 vCPU-minutes."]}}